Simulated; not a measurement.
{"formula": "Pd13Te3", "space_group": "Fd-3m", "property": "plasma frequency and Fermi velocity", "method": {"name": "r²SCAN", "program": "The DFT code and BoltzTraP2 26.3.1", "known_error": "In our tests on 28 metals, its plasma frequencies missed the measured ones by 13% in the median and were mostly too high, most of all in the magnets Fe and FeSn, at 1.7 and 2.6 times the measured."}, "notes": ["BoltzTraP2 interpolated the bands from 680 irreducible k-points. The sums over the Fermi surface are at 300 K, without spin–orbit coupling. The plasma frequency is Drude's, unscreened. All electrons are taken to have one mean free path λ, which isn't calculated. Correlations that make electrons heavier are left out."], "structure": {"origin_choice": 2, "cell": {"a": 12.788}, "sites": [["Pd", "8a", 0.125, 0.125, 0.125], ["Pd", "16d", 0.5, 0.5, 0.5], ["Pd", "32e", 0.2605, 0.2605, 0.2605], ["Pd", "48f", 0.3623, 0.125, 0.125], ["Te", "8b", 0.375, 0.375, 0.375], ["Te", "16c", 0, 0, 0]], "relaxed_in": "r²SCAN", "starting_structure": "a measured one from the Crystallography Open Database"}, "values": {"plasma_frequency_eV": 3.62, "rms_fermi_velocity_1e5_m_per_s": 3.89, "resistivity_times_mean_free_path_1e-16_ohm_m2": 15.9}, "ground_state": {"method": "r²SCAN", "program": "dft", "energy_above_hull_meV_per_atom": 9, "magnetic_order": "none"}, "notes_on_the_results": {"notes": ["On their own k-mesh, these sums have 0.54 states per eV and atom at the Fermi level."]}, "run_times": {"this_property": ["r²SCAN single point with band energies, 13 runs (32 atoms, 5×5×5 k-mesh): from 16 s (bands at 10 k-points) to 2.4 min (bands at 320 k-points) on 16 vCPUs (AMD EPYC), summing to 19 min.", "BoltzTraP2, band interpolation and Boltzmann transport, 6 runs (32 atoms): from 4 s (11 bands, 10 irreducible k-points) to 16 s (12 bands, 680 irreducible k-points) on 4 vCPUs, summing to 43 s.", "Together these used 5.1 vCPU-hours."]}}